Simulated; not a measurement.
{"material": "amorphous SiO₂/largely crystalline HfO₂ with an oxide layer of 75% Al and 25% V", "family": "dipole layers between amorphous silica and largely crystalline hafnia", "design": {"dopant": "V", "codopant": "Al", "share": 75}, "added_cations_1e14_per_cm2": {"Al": 5.44, "V": 1.81}, "method": "Learned potentials made this structure. NEP89 quenched the two films, and PET-MAD relaxed them, and then, with every mass set to 25 u, melted the middle of the stack at 5000 K, held it at 3200 K for 4.5 ps, cooled it to 1400 K in 9 ps and then to 100 K, and relaxed it. r²SCAN at 500 eV (PAW, Γ point, dipole correction) then relaxed it for up to 12 steps, towards 0.12 eV/Å. Atoms tagged 0 stayed where the potentials put them, and those tagged 2 moved as one body. The undoped stacks' and crystalline oxides' values were calculated beforehand in the DFT code, with the same PAW files. A threshold shift is the vacuum step of a blank, which is the same stack with a layer of HfO₂, less this stack's.", "check_against_measurements": "This method missed its check: for six elements, differences between mean shifts were 0.32 V off, where 0.25 was allowed and predicting no change gives 0.44. That supports a large change's direction, and not its size. The other quantities are unchecked. Measured with Al alone, in other stacks: +40 mV for each 10¹⁴/cm² (Suarez-Segovia et al., IEEE Electron Device Letters), and +0.12 V for 0.56 nm of its oxide (Zheng et al., IEEE Transactions on Electron Devices, 2022). No measured shift was compared for V.", "limits": "There is no silicon channel, gate metal or fixed charge, and the layer was put at the interface by hand. The potentials have no explicit long-range electrostatics. PET-MAD's energies favour large dipoles more than r²SCAN's do, so it probably exaggerates differences between layers. The slab's free faces can set its gap. The melt's height is fixed by an assumed volume for each oxide, which the added thickness mostly repeats.", "note": "This is one small glass. Its step scatters from glass to glass by 0.6 to 1.2 V, depending on the layer, so only the mean of many is a prediction. A state's shares are as the DFT code divides it among the atoms, and another division would give other shares.", "zero_of_the_shifts": "The blank only adds HfO₂ to HfO₂, which should shift nothing, yet its vacuum step lies 0.26 ± 0.05 V from that of the stack with no layer, for an unknown cause. So the zero of these shifts is unsure by about that much, and those from the blank were mostly more negative than the measured ones.", "threshold_shift_of_all_cells_V": {"mean": 0.284, "standard_error": 0.077, "cells": 127, "mean_from_the_stack_with_no_layer": 0.555}, "r2SCAN": {"vacuum_step_hafnia_less_silica_eV": -2.47, "slab_gap_eV": 2.489, "highest_filled_state_shares": {"O": 0.95, "Si": 0.02, "Hf": 0.0, "Al": 0.02, "V": 0.0}, "lowest_empty_state_shares": {"O": 0.27, "Si": 0.0, "Hf": 0.03, "Al": 0.0, "V": 0.69}, "threshold_shift_V": 1.494, "largest_force_left_eV_per_angstrom": 0.064, "dopants": {"Al": {"effective_coordination_number": 4.03, "oxygen_bond_angstrom": 1.772, "share_of_its_oxygens_on_Si": 0.37, "share_of_its_oxygens_on_Hf": 0.53}, "V": {"effective_coordination_number": 3.84, "oxygen_bond_angstrom": 1.707, "share_of_its_oxygens_on_Si": 0.0, "share_of_its_oxygens_on_Hf": 0.75}}, "Si_O_Si_bridges": 43, "oxygens_on_one_Si": 10, "O_O_bonds": 0}, "structure_from_the_learned_potentials": {"cell_angstrom": [10.5, 10.5, 29.0], "elements": "O O O O O O Si O Si Si Si O O O O O Si Si Si O O O O O O Si Si Si O O O Si O O O O Si O O O O Si O O O O Si Si O O Si Si O O Si O O O O O Si Si Si Si O O O Si O O O Si O O Hf O O Hf O Hf O O O Hf O Hf O O O O Hf O Hf Hf Hf Hf O O O O O O Hf O O O Hf O Hf O O O O Hf O O Hf Hf O O O Hf O O Hf O Hf O O O Hf Hf O O O Hf Hf O O O O Hf O O O O O Al O O O O O V Al Al V O O O Al Al O Al O O", "tags": "1011100110110100010100100110001000010111100100001000111100111110010101012111221222212211122121112112112221111211222212122112211221112212211122211111111111111111111111", "positions_angstrom": [[7.946, 2.58, 9.915], [5.072, 6.774, 6.528], [5.136, 6.535, 10.168], [7.747, 4.486, 11.582], [0.267, 10.383, 13.118], [7.881, 7.636, 6.191], [1.552, 8.604, 6.533], [6.345, 8.715, 10.974], [4.658, 5.086, 9.57], [4.148, 9.952, 6.366], [7.394, 9.913, 11.267], [1.508, 4.535, 12.295], [2.979, 3.093, 6.435], [3.75, 4.029, 10.426], [3.766, 5.393, 8.258], [9.77, 1.144, 8.622], [4.413, 2.364, 6.667], [7.242, 0.993, 13.956], [8.202, 1.289, 9.026], [6.102, 4.333, 9.404], [1.189, 4.68, 8.017], [5.832, 3.13, 6.359], [6.129, 1.941, 14.669], [2.469, 7.542, 7.398], [9.342, 5.638, 5.47], [1.08, 5.956, 11.615], [4.114, 2.587, 11.152], [9.357, 4.074, 5.916], [6.7, 7.83, 8.382], [0.802, 9.751, 7.397], [1.219, 6.262, 10.016], [0.252, 5.694, 8.878], [4.373, 0.968, 5.818], [9.897, 6.681, 7.878], [2.63, 5.498, 5.935], [7.869, 6.769, 10.426], [3.447, 0.871, 8.82], [10.018, 1.43, 11.433], [0.607, 9.94, 10.102], [5.716, 2.716, 11.426], [9.977, 6.106, 11.978], [7.42, 2.819, 6.638], [1.883, 1.278, 8.636], [2.744, 3.82, 14.783], [0.444, 3.66, 5.828], [4.423, 2.023, 8.255], [1.805, 4.212, 6.56], [0.62, 0.262, 8.636], [6.886, 0.381, 12.453], [3.784, 10.035, 7.958], [9.432, 7.019, 6.337], [6.34, 7.835, 6.805], [2.076, 6.926, 14.62], [9.606, 4.911, 9.73], [6.479, 7.447, 9.968], [2.204, 6.986, 12.056], [8.34, 2.939, 5.23], [7.462, 1.465, 7.572], [2.606, 9.142, 13.333], [3.764, 1.153, 10.41], [2.151, 3.47, 13.311], [8.794, 5.574, 10.97], [2.909, 7.578, 13.359], [3.541, 6.37, 6.983], [8.438, 3.956, 7.314], [7.512, 0.067, 9.78], [2.795, 9.296, 5.66], [6.867, 3.517, 10.605], [5.598, 9.187, 6.24], [8.932, 9.42, 11.569], [0.24, 7.899, 5.794], [10.274, 10.336, 11.457], [7.795, 3.08, 21.751], [4.192, 6.378, 16.404], [4.798, 5.529, 18.343], [8.833, 8.24, 20.172], [7.794, 10.082, 21.752], [3.956, 1.327, 22.249], [1.095, 4.447, 19.839], [1.291, 6.576, 23.344], [7.839, 1.329, 23.709], [10.323, 6.578, 21.95], [10.322, 3.078, 21.952], [7.148, 2.926, 19.673], [2.586, 4.826, 23.72], [1.291, 3.076, 23.344], [8.95, 1.61, 19.93], [2.28, 0.459, 15.341], [6.472, 8.899, 19.353], [7.838, 4.828, 23.707], [6.546, 3.075, 23.338], [5.47, 10.245, 17.128], [9.208, 4.827, 22.236], [2.88, 3.027, 19.498], [1.976, 2.356, 15.937], [8.056, 10.001, 19.554], [0.145, 1.326, 23.764], [1.128, 8.194, 19.892], [6.475, 0.969, 19.775], [5.399, 1.325, 23.77], [8.75, 5.98, 15.906], [8.6, 1.85, 13.897], [1.292, 10.075, 23.344], [0.144, 4.828, 23.766], [2.545, 6.58, 21.763], [7.022, 2.645, 17.744], [1.784, 6.355, 19.906], [8.867, 4.499, 20.056], [2.377, 7.299, 16.493], [10.321, 10.076, 21.953], [6.507, 7.812, 15.733], [1.242, 1.561, 19.904], [5.069, 10.076, 21.957], [6.545, 6.575, 23.338], [2.586, 1.33, 23.721], [5.398, 8.325, 23.769], [5.665, 2.887, 16.342], [9.209, 1.327, 22.237], [1.643, 2.896, 17.842], [2.544, 3.081, 21.761], [7.796, 6.58, 21.751], [7.894, 6.347, 19.636], [9.674, 3.816, 17.497], [2.586, 8.329, 23.718], [3.958, 8.326, 22.247], [3.788, 8.794, 20.147], [1.912, 10.016, 19.746], [5.398, 4.826, 23.769], [7.838, 8.328, 23.706], [3.002, 6.672, 18.431], [4.948, 10.166, 19.198], [10.41, 2.966, 19.228], [0.144, 8.325, 23.766], [5.07, 3.076, 21.957], [0.913, 2.528, 13.92], [6.546, 10.075, 23.339], [9.209, 8.326, 22.236], [1.007, 5.776, 16.77], [3.854, 1.313, 20.094], [9.573, 6.412, 18.457], [5.07, 6.575, 21.955], [3.956, 4.826, 22.248], [2.544, 10.082, 21.762], [6.316, 4.815, 19.734], [3.891, 1.804, 16.425], [4.339, 3.653, 18.054], [6.699, 6.536, 18.03], [4.846, 7.546, 15.222], [7.446, 10.203, 14.895], [3.236, 2.574, 12.51], [8.324, 9.742, 17.408], [3.025, 10.188, 18.085], [6.11, 4.787, 16.116], [10.096, 10.104, 16.912], [1.419, 9.808, 14.351], [7.068, 6.215, 16.324], [9.883, 5.457, 17.079], [3.628, 4.922, 20.13], [3.71, 8.786, 15.853], [10.414, 1.122, 16.352], [6.883, 9.497, 16.328], [10.099, 1.661, 13.159], [0.604, 9.021, 15.898], [3.727, 10.485, 16.434], [0.118, 10.081, 18.49], [4.472, 7.237, 13.576]]}, "structure_after_r2SCAN": {"cell_angstrom": [10.5, 10.5, 29.0], "elements": "O O O O O O Si O Si Si Si O O O O O Si Si Si O O O O O O Si Si Si O O O Si O O O O Si O O O O Si O O O O Si Si O O Si Si O O Si O O O O O Si Si Si Si O O O Si O O O Si O O Hf O O Hf O Hf O O O Hf O Hf O O O O Hf O Hf Hf Hf Hf O O O O O O Hf O O O Hf O Hf O O O O Hf O O Hf Hf O O O Hf O O Hf O Hf O O O Hf Hf O O O Hf Hf O O O O Hf O O O O O Al O O O O O V Al Al V O O O Al Al O Al O O", "tags": "1011100110110100010100100110001000010111100100001000111100111110010101012111221222212211122121112112112221111211222212122112211221112212211122211111111111111111111111", "positions_angstrom": [[7.963, 2.575, 9.927], [5.072, 6.774, 6.528], [5.158, 6.525, 10.171], [7.758, 4.503, 11.578], [0.305, 10.377, 13.094], [7.881, 7.636, 6.191], [1.552, 8.604, 6.533], [6.363, 8.706, 10.981], [4.676, 5.084, 9.555], [4.148, 9.952, 6.366], [7.418, 9.902, 11.253], [1.489, 4.511, 12.265], [2.979, 3.093, 6.435], [3.772, 4.024, 10.411], [3.766, 5.393, 8.258], [9.77, 1.144, 8.622], [4.413, 2.364, 6.667], [7.335, 1.027, 13.897], [8.202, 1.289, 9.026], [6.12, 4.327, 9.386], [1.189, 4.68, 8.017], [5.832, 3.13, 6.359], [6.216, 1.959, 14.62], [2.469, 7.542, 7.398], [9.342, 5.638, 5.47], [1.105, 5.946, 11.589], [4.142, 2.584, 11.132], [9.357, 4.074, 5.916], [6.7, 7.83, 8.382], [0.802, 9.751, 7.397], [1.219, 6.283, 10.0], [0.252, 5.694, 8.878], [4.373, 0.968, 5.818], [9.897, 6.681, 7.878], [2.63, 5.498, 5.935], [7.894, 6.778, 10.414], [3.447, 0.871, 8.82], [10.057, 1.422, 11.403], [0.624, 9.922, 10.09], [5.74, 2.722, 11.42], [10.006, 6.128, 11.97], [7.42, 2.819, 6.638], [1.883, 1.278, 8.636], [2.782, 3.854, 14.746], [0.444, 3.66, 5.828], [4.423, 2.023, 8.255], [1.805, 4.212, 6.56], [0.62, 0.262, 8.636], [6.925, 0.398, 12.426], [3.784, 10.035, 7.958], [9.432, 7.019, 6.337], [6.34, 7.835, 6.805], [2.234, 6.954, 14.545], [9.622, 4.902, 9.741], [6.494, 7.444, 9.964], [2.3, 6.911, 12.0], [8.34, 2.939, 5.23], [7.462, 1.465, 7.572], [2.644, 9.142, 13.196], [3.779, 1.147, 10.409], [2.188, 3.482, 13.279], [8.813, 5.587, 10.969], [3.016, 7.594, 13.245], [3.541, 6.37, 6.983], [8.438, 3.956, 7.314], [7.531, 0.052, 9.769], [2.795, 9.296, 5.66], [6.886, 3.527, 10.596], [5.598, 9.187, 6.24], [8.953, 9.415, 11.565], [0.24, 7.899, 5.794], [10.296, 10.326, 11.439], [7.96, 3.057, 21.671], [4.381, 6.393, 16.225], [5.024, 5.456, 18.162], [9.001, 8.232, 20.094], [7.959, 10.058, 21.672], [4.121, 1.304, 22.168], [1.288, 4.43, 19.778], [1.456, 6.553, 23.263], [8.003, 1.306, 23.628], [10.488, 6.555, 21.869], [10.487, 3.054, 21.871], [7.319, 2.881, 19.589], [2.75, 4.803, 23.639], [1.456, 3.053, 23.264], [9.115, 1.596, 19.854], [2.391, 0.437, 15.267], [6.64, 8.907, 19.274], [8.003, 4.805, 23.626], [6.71, 3.052, 23.258], [5.625, 10.276, 17.044], [9.373, 4.804, 22.156], [3.044, 2.998, 19.435], [2.086, 2.333, 15.874], [8.23, 9.99, 19.481], [0.31, 1.303, 23.684], [1.34, 8.133, 19.751], [6.624, 0.955, 19.734], [5.564, 1.302, 23.689], [8.846, 5.922, 15.795], [8.667, 1.917, 13.824], [1.456, 10.052, 23.264], [0.309, 4.804, 23.685], [2.71, 6.557, 21.682], [7.241, 2.521, 17.667], [2.04, 6.309, 19.793], [9.052, 4.484, 19.986], [2.581, 7.297, 16.406], [10.486, 10.053, 21.872], [6.659, 7.822, 15.626], [1.399, 1.548, 19.828], [5.234, 10.053, 21.876], [6.71, 6.552, 23.257], [2.75, 1.306, 23.64], [5.563, 8.302, 23.689], [5.817, 2.805, 16.355], [9.373, 1.304, 22.156], [1.809, 2.893, 17.781], [2.708, 3.058, 21.681], [7.961, 6.557, 21.671], [8.051, 6.34, 19.549], [9.851, 3.824, 17.418], [2.751, 8.306, 23.638], [4.122, 8.303, 22.166], [3.955, 8.773, 20.067], [2.071, 9.99, 19.66], [5.563, 4.803, 23.689], [8.002, 8.305, 23.626], [3.243, 6.593, 18.294], [5.113, 10.148, 19.118], [10.577, 2.97, 19.157], [0.309, 8.302, 23.686], [5.234, 3.053, 21.876], [0.992, 2.493, 13.886], [6.71, 10.052, 23.258], [9.374, 8.303, 22.156], [1.137, 5.851, 16.694], [3.995, 1.266, 20.025], [9.661, 6.397, 18.331], [5.234, 6.552, 21.874], [4.121, 4.803, 22.168], [2.708, 10.059, 21.682], [6.52, 4.79, 19.586], [4.008, 1.791, 16.344], [4.557, 3.535, 18.045], [6.854, 6.617, 17.96], [5.006, 7.594, 15.065], [7.594, 10.247, 14.838], [3.275, 2.584, 12.497], [8.469, 9.713, 17.33], [3.173, 10.148, 17.996], [6.226, 4.76, 16.308], [10.234, 10.09, 16.862], [1.511, 9.803, 14.273], [7.193, 6.232, 16.267], [10.019, 5.458, 16.961], [3.819, 4.894, 20.052], [3.881, 8.814, 15.732], [10.549, 1.115, 16.315], [7.032, 9.504, 16.248], [10.17, 1.663, 13.117], [0.722, 9.025, 15.838], [3.855, 10.485, 16.345], [0.248, 10.06, 18.449], [4.595, 7.315, 13.429]]}, "run_times": ["melt and quench of 2 cells with the learned potential PET-MAD, 64 runs (166 atoms): 2,394 to 5,449 s each on 4 vCPUs (AMD EPYC, Intel Xeon).", "r²SCAN relaxation, 128 runs (166 atoms): 111 to 646 s each on 16 vCPUs (AMD EPYC, Intel Xeon).", "HSE06 single point, 4 runs (166 atoms): 408 to 1,117 s each on 16 vCPUs (AMD EPYC, Intel Xeon)."]}